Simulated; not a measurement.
{"material": "amorphous Lu₂Si₂O₇ on GaN", "family": "amorphous insulators on GaN and silicon carbide", "design": {"channel": "GaN", "host": "Si", "guest": "Lu", "share": 0.5, "nitrogen": 0}, "what": "one cell of amorphous Lu₂Si₂O₇", "formula": "Lu20O70Si20", "method": "Quenched from the melt with the learned potential PET-MAD, which also gave the vibrations, and relaxed with its cell in r²SCAN (our DFT code). The gap with vibrations is from one snapshot, so its difference from the gap at rest is noisy. A gap is at Γ. It passes over one filled level for every 20 anions, and up to as many empty ones that are spread over fewer than ten atoms. The optical permittivity is from r²SCAN in VASP.", "check_against_measurements": {"summary": "Barriers for holes were compared with 18 photoemission values from three groups, mostly of simple oxides on GaN. A change of insulator within one group's values was 0.63 eV off, against 1.03 eV for predicting no change, but among the metal oxides alone it was hardly better than predicting no change. Barriers for electrons failed the same check (1.6 eV off, no better than no change), and oxynitrides, the interface's own dipole and the other properties are unchecked.", "properties": {"barrier for holes": {"bar": "missed, with an error in a change of 0.63 eV, where 0.5 was allowed and predicting no change gives 1.03", "least_change_taken_as_resolved": "0.65 eV"}}, "failed": {"barrier for electrons": "an error in a change of 1.63 eV, against a bar of 0.50 and 1.60 for predicting no change"}}, "known_limit": "Against 12 measured cases on GaN and SiC, ten of this method's conduction edges were within about 0.8 eV, as often high as low. MgO's was about 3 eV too low, and that of an oxide of Al and Ti 1.5 eV too high. So a change in the barrier for electrons between insulators was no better than predicting none.", "caveats": ["By our own rule, a cell is partly crystallised if its cations' strongest Bragg peak is over half a perfect crystal's. Glassy ones have 0.15 to 0.4 of it, and some lie between.", "The hybrid's gaps of these glasses can miss those of real films by about 2 eV either way. Silica's is 9.9 eV against a measured 8.9 (Afanas'ev and Stesmans, 2000), and MgO's barriers on GaN are 2.3 eV for holes and 0.1 for electrons, against a measured 1.2 and 2.8 (Supardan and colleagues, 2019)."], "quench_ps": 13.8, "partly_crystallised": false, "density_g_cm3": 5.487, "optical_permittivity_zz": 2.82, "gap_ev": {"r2scan": 4.564, "hse06": 5.783, "dielectric_dependent_pbe0": 7.54, "dielectric_dependent_pbe0_with_vibrations": 7.256}, "cations": {"Lu": {"anions_around": 6.15, "median_bond_angstrom": 2.238}, "Si": {"anions_around": 4.0, "median_bond_angstrom": 1.627}}, "largest_force_left_ev_angstrom": 0.062, "structure_from_learned_potential": {"lattice_angstrom": [[11.582, 0.0, 0.0], [0.0, 11.582, 0.0], [0.0, 0.0, 11.582]], "sites_fractional": [["O", 0.5203, 0.8873, 0.2316], ["Lu", 0.4831, 0.7656, 0.852], ["O", 0.1675, 0.3274, 0.7218], ["O", 0.925, 0.802, 0.6345], ["Lu", 0.9308, 0.662, 0.783], ["O", 0.7118, 0.2495, 0.2256], ["Lu", 0.886, 0.3772, 0.1605], ["O", 0.1416, 0.1408, 0.1045], ["O", 0.3171, 0.7024, 0.279], ["Si", 0.4852, 0.5704, 0.0275], ["O", 0.4011, 0.3463, 0.7321], ["Si", 0.1436, 0.2651, 0.172], ["O", 0.2764, 0.3152, 0.1492], ["Si", 0.7029, 0.8808, 0.8783], ["O", 0.9173, 0.6953, 0.9609], ["O", 0.0547, 0.3548, 0.1204], ["O", 0.5756, 0.0098, 0.4427], ["Si", 0.6352, 0.5464, 0.7929], ["Lu", 0.1359, 0.7967, 0.3086], ["O", 0.4323, 0.6976, 0.0295], ["O", 0.3752, 0.4868, 0.0349], ["Lu", 0.0759, 0.1323, 0.6967], ["Lu", 0.6708, 0.9026, 0.1248], ["O", 0.7895, 0.2716, 0.4707], ["Si", 0.728, 0.3296, 0.8995], ["O", 0.4099, 0.905, 0.9574], ["O", 0.7759, 0.4136, 0.9989], ["O", 0.5992, 0.9031, 0.7891], ["Lu", 0.528, 0.8307, 0.4126], ["Si", 0.1647, 0.5732, 0.5049], ["O", 0.4777, 0.2524, 0.3017], ["O", 0.8663, 0.5591, 0.1627], ["Si", 0.4707, 0.299, 0.6155], ["O", 0.5392, 0.5743, 0.8952], ["O", 0.1935, 0.646, 0.6252], ["Si", 0.88, 0.6842, 0.2268], ["O", 0.01, 0.9112, 0.4198], ["Si", 0.2805, 0.3786, 0.7912], ["O", 0.6829, 0.4616, 0.3595], ["Si", 0.3729, 0.5946, 0.3493], ["O", 0.6768, 0.7527, 0.4702], ["Lu", 0.5775, 0.3902, 0.2294], ["Si", 0.5341, 0.1718, 0.0059], ["O", 0.0881, 0.1133, 0.5015], ["O", 0.6485, 0.2238, 0.9466], ["O", 0.4755, 0.6459, 0.4264], ["O", 0.7546, 0.0277, 0.231], ["Si", 0.1146, 0.0813, 0.9802], ["Si", 0.1102, 0.9744, 0.4957], ["O", 0.4463, 0.1249, 0.9085], ["O", 0.7862, 0.4741, 0.5546], ["O", 0.2821, 0.5245, 0.4386], ["O", 0.1534, 0.2646, 0.3133], ["Lu", 0.8748, 0.1055, 0.9112], ["O", 0.8128, 0.2595, 0.8123], ["O", 0.6522, 0.4048, 0.8002], ["O", 0.8188, 0.847, 0.8085], ["O", 0.0191, 0.9772, 0.9894], ["O", 0.4598, 0.8597, 0.5769], ["O", 0.7715, 0.7556, 0.1669], ["O", 0.563, 0.3969, 0.5743], ["O", 0.3235, 0.7366, 0.7709], ["O", 0.0002, 0.4973, 0.7385], ["Lu", 0.5683, 0.0027, 0.6256], ["O", 0.6529, 0.7807, 0.9637], ["O", 0.1141, 0.7008, 0.8416], ["Lu", 0.9941, 0.2539, 0.4234], ["Si", 0.3656, 0.0139, 0.8803], ["Lu", 0.7615, 0.6185, 0.0201], ["O", 0.7382, 0.985, 0.9629], ["O", 0.8572, 0.1845, 0.0721], ["O", 0.4754, 0.2926, 0.0561], ["O", 0.3707, 0.9896, 0.7434], ["O", 0.5629, 0.1935, 0.6489], ["O", 0.5554, 0.0796, 0.1053], ["Lu", 0.5814, 0.1063, 0.2927], ["Si", 0.0532, 0.3978, 0.6623], ["Lu", 0.6257, 0.5786, 0.5129], ["Si", 0.7942, 0.4082, 0.4281], ["O", 0.8746, 0.6824, 0.3628], ["O", 0.1019, 0.4506, 0.5387], ["O", 0.9797, 0.2844, 0.6245], ["O", 0.2613, 0.5166, 0.8024], ["O", 0.9097, 0.4111, 0.3499], ["O", 0.9253, 0.1808, 0.277], ["O", 0.5809, 0.617, 0.6894], ["O", 0.2278, 0.911, 0.4463], ["O", 0.5912, 0.54, 0.1097], ["Lu", 0.3269, 0.3295, 0.3639], ["Lu", 0.3718, 0.8299, 0.1335], ["Lu", 0.2924, 0.8624, 0.6305], ["Si", 0.8146, 0.1505, 0.201], ["O", 0.9999, 0.7479, 0.1869], ["O", 0.2813, 0.3202, 0.9193], ["O", 0.1298, 0.9579, 0.6376], ["O", 0.0544, 0.165, 0.8843], ["O", 0.7593, 0.5964, 0.8281], ["O", 0.4177, 0.4799, 0.2821], ["Lu", 0.7248, 0.3067, 0.6389], ["Lu", 0.0588, 0.7983, 0.0172], ["O", 0.7589, 0.9533, 0.6036], ["O", 0.3706, 0.2686, 0.5257], ["Lu", 0.8455, 0.8222, 0.4666], ["Si", 0.2177, 0.6448, 0.767], ["Si", 0.3486, 0.3513, 0.0369], ["Si", 0.8604, 0.9153, 0.6906], ["O", 0.1961, 0.8478, 0.1342], ["O", 0.2325, 0.0369, 0.9187], ["O", 0.9245, 0.0319, 0.7351], ["O", 0.1053, 0.6597, 0.4205]]}, "structure_after_r2scan": {"lattice_angstrom": [[11.782, 0.061, -0.037], [0.061, 11.368, 0.015], [-0.037, 0.015, 11.706]], "sites_fractional": [["O", 0.5186, 0.894, 0.2318], ["Lu", 0.4823, 0.767, 0.8533], ["O", 0.1694, 0.3227, 0.7227], ["O", 0.9221, 0.8014, 0.6326], ["Lu", 0.9327, 0.6626, 0.7819], ["O", 0.7088, 0.2465, 0.2273], ["Lu", 0.8825, 0.3757, 0.1622], ["O", 0.1417, 0.1447, 0.105], ["O", 0.3197, 0.7057, 0.2841], ["Si", 0.4917, 0.5681, 0.0283], ["O", 0.3992, 0.3422, 0.7329], ["Si", 0.1428, 0.2709, 0.1723], ["O", 0.2711, 0.3248, 0.1482], ["Si", 0.7017, 0.8814, 0.8733], ["O", 0.9212, 0.6938, 0.9583], ["O", 0.0494, 0.3592, 0.1249], ["O", 0.5885, 0.0077, 0.4393], ["Si", 0.6378, 0.5502, 0.7945], ["Lu", 0.135, 0.7963, 0.308], ["O", 0.4448, 0.7003, 0.0349], ["O", 0.3785, 0.4903, 0.0318], ["Lu", 0.0764, 0.1291, 0.6987], ["Lu", 0.665, 0.9031, 0.1168], ["O", 0.7904, 0.2696, 0.4745], ["Si", 0.7275, 0.3297, 0.8993], ["O", 0.4079, 0.9053, 0.9599], ["O", 0.78, 0.4141, 0.9956], ["O", 0.5976, 0.9033, 0.786], ["Lu", 0.5294, 0.8301, 0.4101], ["Si", 0.1662, 0.5723, 0.5044], ["O", 0.474, 0.247, 0.3009], ["O", 0.8675, 0.5606, 0.162], ["Si", 0.4702, 0.299, 0.6177], ["O", 0.5444, 0.5743, 0.8975], ["O", 0.1948, 0.6481, 0.6223], ["Si", 0.8796, 0.6888, 0.2239], ["O", 0.0092, 0.9094, 0.4215], ["Si", 0.2805, 0.3751, 0.7916], ["O", 0.6784, 0.4603, 0.3647], ["Si", 0.3735, 0.5944, 0.3537], ["O", 0.6764, 0.7534, 0.4746], ["Lu", 0.5752, 0.3877, 0.235], ["Si", 0.5317, 0.1735, 0.0031], ["O", 0.0875, 0.1134, 0.5028], ["O", 0.6422, 0.2318, 0.9485], ["O", 0.4753, 0.6439, 0.4306], ["O", 0.7529, 0.0212, 0.2283], ["Si", 0.1169, 0.0853, 0.9812], ["Si", 0.1088, 0.972, 0.496], ["O", 0.4466, 0.1262, 0.9056], ["O", 0.7827, 0.4746, 0.556], ["O", 0.2838, 0.5243, 0.4412], ["O", 0.1517, 0.2655, 0.3121], ["Lu", 0.8797, 0.1029, 0.9157], ["O", 0.8087, 0.2529, 0.8151], ["O", 0.6552, 0.4062, 0.7984], ["O", 0.8154, 0.8452, 0.8046], ["O", 0.0251, 0.9779, 0.9903], ["O", 0.4568, 0.8699, 0.5685], ["O", 0.7725, 0.7584, 0.1601], ["O", 0.5615, 0.398, 0.58], ["O", 0.3257, 0.7343, 0.7687], ["O", 0.0046, 0.4976, 0.7358], ["Lu", 0.5748, 0.002, 0.6199], ["O", 0.6544, 0.7804, 0.9591], ["O", 0.1157, 0.7033, 0.8362], ["Lu", 0.9931, 0.2546, 0.4228], ["Si", 0.3635, 0.0156, 0.882], ["Lu", 0.7673, 0.619, 0.0166], ["O", 0.7379, 0.987, 0.9568], ["O", 0.854, 0.1816, 0.0758], ["O", 0.4682, 0.289, 0.0608], ["O", 0.3633, 0.9861, 0.7482], ["O", 0.5626, 0.1913, 0.6498], ["O", 0.558, 0.0769, 0.0984], ["Lu", 0.5781, 0.0992, 0.2869], ["Si", 0.0572, 0.3955, 0.6617], ["Lu", 0.6236, 0.5779, 0.5197], ["Si", 0.7913, 0.408, 0.4306], ["O", 0.8709, 0.6896, 0.3583], ["O", 0.1063, 0.4478, 0.5396], ["O", 0.9826, 0.2827, 0.6247], ["O", 0.2597, 0.5155, 0.8004], ["O", 0.9031, 0.4123, 0.3515], ["O", 0.9199, 0.177, 0.2809], ["O", 0.5804, 0.6228, 0.6936], ["O", 0.2242, 0.9104, 0.4441], ["O", 0.5947, 0.5311, 0.1097], ["Lu", 0.3261, 0.3264, 0.3638], ["Lu", 0.3714, 0.8301, 0.1356], ["Lu", 0.2948, 0.863, 0.6279], ["Si", 0.8119, 0.1467, 0.2034], ["O", 0.9986, 0.751, 0.1862], ["O", 0.2815, 0.3202, 0.9205], ["O", 0.1295, 0.9531, 0.6358], ["O", 0.0543, 0.1682, 0.8854], ["O", 0.7612, 0.5987, 0.8262], ["O", 0.4165, 0.479, 0.2845], ["Lu", 0.7237, 0.3031, 0.6401], ["Lu", 0.0619, 0.7941, 0.0173], ["O", 0.7618, 0.9612, 0.6056], ["O", 0.3742, 0.2685, 0.5254], ["Lu", 0.8416, 0.8274, 0.465], ["Si", 0.2181, 0.6461, 0.7633], ["Si", 0.3462, 0.3538, 0.0376], ["Si", 0.8607, 0.9161, 0.6909], ["O", 0.1973, 0.8426, 0.134], ["O", 0.2347, 0.0435, 0.9232], ["O", 0.9281, 0.0288, 0.7395], ["O", 0.1047, 0.655, 0.4166]]}, "run_times": ["r²SCAN and HSE06 on the channel's crystal in our DFT code (4 atoms): 11 s on 16 vCPUs (Intel Xeon).", "melt, quench and vibrations of the glass with PET-MAD, 6 runs (110 atoms): 1,744 to 3,877 s each on 4 vCPUs (AMD EPYC).", "r²SCAN relaxation of the glass in our DFT code, 6 runs (110 atoms): 116 to 485 s each on 16 vCPUs (AMD EPYC, Intel Xeon).", "levels of the glass in our DFT code, once with HSE06 and twice with dielectric-dependent PBE0, 6 runs (110 atoms): 393 to 853 s each on 16 vCPUs (AMD EPYC, Intel Xeon).", "melt and quench of the insulator on the channel with PET-MAD, 10 runs (287 atoms): 1,226 to 1,706 s each on 16 vCPUs (AMD EPYC).", "r²SCAN relaxation of the stack in our DFT code, 10 runs (377 atoms): 458 to 959 s each on 16 vCPUs (Intel Xeon)."]}